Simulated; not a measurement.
{"series": "Permittivity and gap: perovskite CaTiO₃ with n times 1 Nd for Ca and 1 Al for Ti, with its cations in a quasi-random order, stress-free", "what_changes": "the share", "about": "These values are gathered from the members' own records, and the series may have further members that aren't given here. A pair of members is compared in the methods that have both. The methods disagree on it if two put it in opposite orders, each by more than any stated margin, and it's otherwise too close to tell if one is within that margin. Signs are counted likewise. A percentage is null where the mean size is within the margin. Agreement between methods doesn't show that they're right.", "quantities": [{"quantity": "1000 over the mean static permittivity", "methods_and_checks": [{"for": ["n = 0"], "about": "DFT in VASP at 0 K, in small ordered cells, from structures that the learned potential PET-MAD proposed. Each functional has its own relaxations. A ferroelectric cell's permittivity is that of one frozen domain. So a dopant or strain that makes it more polar can lower it here, and yet raise it at room temperature, by bringing the Curie point nearer. No such permittivity has a check against measurements. Of the checks against measurements that bear on such cells, r²SCAN+rVV10 passed 2 and missed 2, as the members' records say. Undoped CaTiO₃'s permittivity in r²SCAN+rVV10 is about 290 to 590 along its axes, against a measured 170 at room temperature (quoted by Železný and others)."}, {"for": ["n = 1 in 8 formula units, Ca₇NdTi₇AlO₂₄", "n = 2 in 8 formula units, Ca₆Nd₂Ti₆Al₂O₂₄", "n = 3 in 8 formula units, Ca₅Nd₃Ti₅Al₃O₂₄", "n = 4 in 8 formula units, Ca₄Nd₄Ti₄Al₄O₂₄"], "about": "DFT in VASP at 0 K, in small ordered cells, from structures that the learned potential PET-MAD proposed. Each functional has its own relaxations. A ferroelectric cell's permittivity is that of one frozen domain. So a dopant or strain that makes it more polar can lower it here, and yet raise it at room temperature, by bringing the Curie point nearer. No such permittivity has a check against measurements. Of the checks against measurements that bear on such cells, r²SCAN+rVV10 passed 2 and missed 3, as the members' records say. It missed the check of changes with doping and alloying. A doped cell is one arrangement in one shape of cell, either of which can decide the sign of a change. Undoped CaTiO₃'s permittivity in r²SCAN+rVV10 is about 290 to 590 along its axes, against a measured 170 at room temperature (quoted by Železný and others)."}, {"for": ["n = 6 in 8 formula units, Ca₂Nd₆Ti₂Al₆O₂₄"], "about": "DFT in VASP at 0 K, in small ordered cells, from structures that the learned potential PET-MAD proposed. Each functional has its own relaxations. A ferroelectric cell's permittivity is that of one frozen domain. So a dopant or strain that makes it more polar can lower it here, and yet raise it at room temperature, by bringing the Curie point nearer. No such permittivity has a check against measurements. Of the checks against measurements that bear on such cells, r²SCAN+rVV10 passed 2 and missed 1, as the members' records say. It missed the check of changes with doping and alloying. A doped cell is one arrangement in one shape of cell, either of which can decide the sign of a change. Undoped CaTiO₃'s permittivity in r²SCAN+rVV10 is about 290 to 590 along its axes, against a measured 170 at room temperature (quoted by Železný and others)."}], "members": [{"member": "n = 0", "note": "In PBEsol a direction is too flat to resolve, so the value may be as low as 0. Its own record lists a doubt.", "r²SCAN+rVV10": 2.0, "PBEsol": 0.2, "LDA": 5.2}, {"member": "n = 1 in 8 formula units, Ca₇NdTi₇AlO₂₄", "note": "By formal charges, its ions' shifts give a polarisation in µC/cm² of 3.8 in r²SCAN+rVV10, 4.7 in PBEsol and 2.7 in the LDA. Its own record lists a doubt.", "r²SCAN+rVV10": 6.5, "PBEsol": 5.4, "LDA": 9.2}, {"member": "n = 2 in 8 formula units, Ca₆Nd₂Ti₆Al₂O₂₄", "note": "As the cell repeats, its added Nd and Al atoms form endless rows of sites under 4 Å apart. By formal charges, its ions' shifts give a polarisation in µC/cm² of 3 in r²SCAN+rVV10, 3.6 in PBEsol and 2.5 in the LDA. Its own record lists a doubt.", "r²SCAN+rVV10": 8.1, "PBEsol": 6.2, "LDA": 12.9}, {"member": "n = 3 in 8 formula units, Ca₅Nd₃Ti₅Al₃O₂₄", "note": "As the cell repeats, its added Nd and Al atoms form endless sheets of sites under 4 Å apart. By formal charges, its ions' shifts give a polarisation in µC/cm² of 5.9 in r²SCAN+rVV10, 6.5 in PBEsol and 5.2 in the LDA. Its own record lists a doubt.", "r²SCAN+rVV10": 17.8, "PBEsol": 16.8, "LDA": 19.7}, {"member": "n = 4 in 8 formula units, Ca₄Nd₄Ti₄Al₄O₂₄", "note": "As the cell repeats, its added Nd and Al atoms form an endless network of sites under 4 Å apart. By formal charges, its ions' shifts give a polarisation in µC/cm² of 2 in r²SCAN+rVV10, 2.2 in PBEsol and 2 in the LDA. Its own record lists a doubt.", "r²SCAN+rVV10": 26.0, "PBEsol": 24.2, "LDA": 28.0}, {"member": "n = 6 in 8 formula units, Ca₂Nd₆Ti₂Al₆O₂₄", "note": "As the cell repeats, its remaining Ca and Ti atoms form endless rows of sites under 4 Å apart.", "r²SCAN+rVV10": 36.1, "PBEsol": 35.9, "LDA": 38.2}], "agreement": {"margin": 0.5, "all methods": {"on_each_member's_sign": {"agree": 5, "disagree": 0, "too_close_to_tell": 1}, "on_each_pair's_order": {"agree": 15, "disagree": 0}}, "PBEsol against r²SCAN+rVV10": {"on_each_member's_sign": {"agree": 5, "disagree": 0, "too_close_to_tell": 1}, "on_each_pair's_order": {"agree": 15, "disagree": 0}, "mean_difference": -1.3, "mean_absolute_difference_as_percent_of_the_mean_size": 8.1, "mean_absolute_difference_in_changes_between_members_as_percent_of_their_mean_size": 4.9}, "LDA against r²SCAN+rVV10": {"on_each_member's_sign": {"agree": 6, "disagree": 0}, "on_each_pair's_order": {"agree": 15, "disagree": 0}, "mean_difference": 2.78, "mean_absolute_difference_as_percent_of_the_mean_size": 17.3, "mean_absolute_difference_in_changes_between_members_as_percent_of_their_mean_size": 7.8}}}, {"quantity": "the permittivity between fields of ±1 MV/cm along the most polarisable axis", "methods_and_checks": [{"for": ["n = 0"], "about": "DFT in VASP at 0 K, in small ordered cells, from structures that the learned potential PET-MAD proposed. Each functional has its own relaxations. Of the checks against measurements that bear on such cells, r²SCAN+rVV10 passed none and missed 1, as the members' records say."}, {"for": ["n = 1 in 8 formula units, Ca₇NdTi₇AlO₂₄", "n = 2 in 8 formula units, Ca₆Nd₂Ti₆Al₂O₂₄", "n = 3 in 8 formula units, Ca₅Nd₃Ti₅Al₃O₂₄", "n = 4 in 8 formula units, Ca₄Nd₄Ti₄Al₄O₂₄"], "about": "DFT in VASP at 0 K, in small ordered cells, from structures that the learned potential PET-MAD proposed. Each functional has its own relaxations. Of the checks against measurements that bear on such cells, r²SCAN+rVV10 passed none and missed 1, as the members' records say. A doped cell is one arrangement in one shape of cell, either of which can decide the sign of a change."}, {"for": ["n = 6 in 8 formula units, Ca₂Nd₆Ti₂Al₆O₂₄"], "about": "DFT in VASP at 0 K, in small ordered cells, from structures that the learned potential PET-MAD proposed. Each functional has its own relaxations. For such cells it has no check against measurements. A doped cell is one arrangement in one shape of cell, either of which can decide the sign of a change."}], "members": [{"member": "n = 0", "note": "Its own record lists a doubt.", "r²SCAN+rVV10": 191.0, "PBEsol": 208.0, "LDA": 149.0}, {"member": "n = 1 in 8 formula units, Ca₇NdTi₇AlO₂₄", "note": "Its own record lists a doubt.", "r²SCAN+rVV10": 124.0, "PBEsol": 135.0, "LDA": 99.8}, {"member": "n = 2 in 8 formula units, Ca₆Nd₂Ti₆Al₂O₂₄", "note": "As the cell repeats, its added Nd and Al atoms form endless rows of sites under 4 Å apart. Its own record lists a doubt.", "r²SCAN+rVV10": 103.0, "PBEsol": 110.0, "LDA": 83.7}, {"member": "n = 3 in 8 formula units, Ca₅Nd₃Ti₅Al₃O₂₄", "note": "As the cell repeats, its added Nd and Al atoms form endless sheets of sites under 4 Å apart. Its own record lists a doubt.", "r²SCAN+rVV10": 60.6, "PBEsol": 65.5, "LDA": 52.5}, {"member": "n = 4 in 8 formula units, Ca₄Nd₄Ti₄Al₄O₂₄", "note": "As the cell repeats, its added Nd and Al atoms form an endless network of sites under 4 Å apart. Its own record lists a doubt.", "r²SCAN+rVV10": 40.4, "PBEsol": 43.8, "LDA": 37.2}, {"member": "n = 6 in 8 formula units, Ca₂Nd₆Ti₂Al₆O₂₄", "note": "As the cell repeats, its remaining Ca and Ti atoms form endless rows of sites under 4 Å apart.", "r²SCAN+rVV10": 31.0, "PBEsol": 32.0, "LDA": 29.3}], "agreement": {"margin": 4.5, "all methods": {"on_each_member's_sign": {"agree": 6, "disagree": 0}, "on_each_pair's_order": {"agree": 15, "disagree": 0}}, "PBEsol against r²SCAN+rVV10": {"on_each_member's_sign": {"agree": 6, "disagree": 0}, "on_each_pair's_order": {"agree": 15, "disagree": 0}, "mean_difference": 7.38, "mean_absolute_difference_as_percent_of_the_mean_size": 8.1, "mean_absolute_difference_in_changes_between_members_as_percent_of_their_mean_size": 9.6}, "LDA against r²SCAN+rVV10": {"on_each_member's_sign": {"agree": 6, "disagree": 0}, "on_each_pair's_order": {"agree": 15, "disagree": 0}, "mean_difference": -16.4, "mean_absolute_difference_as_percent_of_the_mean_size": 17.9, "mean_absolute_difference_in_changes_between_members_as_percent_of_their_mean_size": 25.2}}}, {"quantity": "the gap, in eV", "methods_and_checks": [{"for": ["n = 0"], "about": "DFT in VASP at 0 K, in small ordered cells, from structures that the learned potential PET-MAD proposed. Each functional has its own relaxations, but for the hybrids and any G₀W₀, which are on the r²SCAN+rVV10 structures. Of the checks against measurements that bear on such cells, HSE06 passed 1 and missed none, as the members' records say."}, {"for": ["n = 1 in 8 formula units, Ca₇NdTi₇AlO₂₄", "n = 2 in 8 formula units, Ca₆Nd₂Ti₆Al₂O₂₄", "n = 3 in 8 formula units, Ca₅Nd₃Ti₅Al₃O₂₄", "n = 4 in 8 formula units, Ca₄Nd₄Ti₄Al₄O₂₄", "n = 6 in 8 formula units, Ca₂Nd₆Ti₂Al₆O₂₄"], "about": "DFT in VASP at 0 K, in small ordered cells, from structures that the learned potential PET-MAD proposed. Each functional has its own relaxations, but for the hybrids and any G₀W₀, which are on the r²SCAN+rVV10 structures. Of the checks against measurements that bear on such cells, HSE06 passed 1 and missed none, as the members' records say. A doped cell is one arrangement in one shape of cell, either of which can decide the sign of a change."}], "members": [{"member": "n = 0", "note": "Its own record lists a doubt.", "r²SCAN+rVV10": 2.84, "PBEsol": 2.43, "LDA": 2.42, "HSE06": 3.97, "dielectric-dependent hybrid": 3.86}, {"member": "n = 1 in 8 formula units, Ca₇NdTi₇AlO₂₄", "note": "Its own record lists a doubt.", "r²SCAN+rVV10": 2.76, "PBEsol": 2.4, "LDA": 2.39, "HSE06": 3.92, "dielectric-dependent hybrid": 3.92}, {"member": "n = 2 in 8 formula units, Ca₆Nd₂Ti₆Al₂O₂₄", "note": "As the cell repeats, its added Nd and Al atoms form endless rows of sites under 4 Å apart. Its own record lists a doubt.", "r²SCAN+rVV10": 2.58, "PBEsol": 2.24, "LDA": 2.25, "HSE06": 3.75, "dielectric-dependent hybrid": 3.82}, {"member": "n = 3 in 8 formula units, Ca₅Nd₃Ti₅Al₃O₂₄", "note": "As the cell repeats, its added Nd and Al atoms form endless sheets of sites under 4 Å apart. Its own record lists a doubt.", "r²SCAN+rVV10": 2.57, "PBEsol": 2.24, "LDA": 2.21, "HSE06": 3.74, "dielectric-dependent hybrid": 3.89}, {"member": "n = 4 in 8 formula units, Ca₄Nd₄Ti₄Al₄O₂₄", "note": "As the cell repeats, its added Nd and Al atoms form an endless network of sites under 4 Å apart. Its own record lists a doubt.", "r²SCAN+rVV10": 2.92, "PBEsol": 2.59, "LDA": 2.61, "HSE06": 4.11, "dielectric-dependent hybrid": 4.32}, {"member": "n = 6 in 8 formula units, Ca₂Nd₆Ti₂Al₆O₂₄", "note": "As the cell repeats, its remaining Ca and Ti atoms form endless rows of sites under 4 Å apart.", "r²SCAN+rVV10": 3.28, "PBEsol": 2.93, "LDA": 2.95, "HSE06": 4.49, "dielectric-dependent hybrid": 4.83}], "agreement": {"margin": 0.02, "all methods": {"on_each_member's_sign": {"agree": 6, "disagree": 0}, "on_each_pair's_order": {"agree": 12, "disagree": 3}}, "PBEsol against r²SCAN+rVV10": {"on_each_member's_sign": {"agree": 6, "disagree": 0}, "on_each_pair's_order": {"agree": 14, "disagree": 0, "too_close_to_tell": 1}, "mean_difference": -0.353, "mean_absolute_difference_as_percent_of_the_mean_size": 12.5, "mean_absolute_difference_in_changes_between_members_as_percent_of_their_mean_size": 10.8}, "LDA against r²SCAN+rVV10": {"on_each_member's_sign": {"agree": 6, "disagree": 0}, "on_each_pair's_order": {"agree": 14, "disagree": 0, "too_close_to_tell": 1}, "mean_difference": -0.353, "mean_absolute_difference_as_percent_of_the_mean_size": 12.5, "mean_absolute_difference_in_changes_between_members_as_percent_of_their_mean_size": 15.1}, "HSE06 against r²SCAN+rVV10": {"on_each_member's_sign": {"agree": 6, "disagree": 0}, "on_each_pair's_order": {"agree": 14, "disagree": 0, "too_close_to_tell": 1}, "mean_difference": 1.17, "mean_absolute_difference_as_percent_of_the_mean_size": 41.5, "mean_absolute_difference_in_changes_between_members_as_percent_of_their_mean_size": 10.5}, "dielectric-dependent hybrid against r²SCAN+rVV10": {"on_each_member's_sign": {"agree": 6, "disagree": 0}, "on_each_pair's_order": {"agree": 12, "disagree": 2, "too_close_to_tell": 1}, "mean_difference": 1.28, "mean_absolute_difference_as_percent_of_the_mean_size": 45.4, "mean_absolute_difference_in_changes_between_members_as_percent_of_their_mean_size": 74.2}}}]}